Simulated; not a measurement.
{"formula": "C5H6AgN3O2", "space_group": "Fdd2", "property": "band gap", "method": {"name": "HSE06, without phonons or spin–orbit coupling, but for the values that name the coupling", "program": "dft", "known_error": "In our tests on 80 compounds of Cu or Ag, HSE06 missed the measured gap by 0.35 eV on average, and was usually too narrow."}, "notes": ["Coordinates of k are in the reciprocal axes of the conventional cell."], "structure": {"cell": {"a": 28.34, "b": 29.376, "c": 3.558}, "sites": [["Ag", "16b", 0.0045, 0.1263, -0.0015], ["C", "16b", 0.0633, 0.2353, 0.1324], ["C", "16b", 0.0665, 0.3131, 0.9343], ["C", "16b", 0.0926, 0.3548, 0.8315], ["C", "16b", 0.1122, 0.0149, 0.6066], ["C", "16b", 0.1113, 0.1132, 0.7018], ["O", "16b", 0.0227, 0.3151, 0.9764], ["O", "16b", 0.0875, 0.4251, 0.5844], ["N", "16b", 0.0679, 0.388, 0.6582], ["N", "16b", 0.0736, 0.1197, 0.8148], ["N", "16b", 0.0901, 0.274, 0.9911], ["H", "16b", 0.0375, 0.2468, 0.3375], ["H", "16b", 0.0441, 0.2183, 0.9051], ["H", "16b", 0.0877, 0.211, 0.2582], ["H", "16b", 0.0865, 0.0151, 0.8348], ["H", "16b", 0.1021, 0.0398, 0.3959], ["H", "16b", 0.1116, 0.4811, -0.0203]], "relaxed_in": "r²SCAN+rVV10", "starting_structure": "a measured one from the Crystallography Open Database"}, "values": {"band_gap_eV": 3.04, "gap_type": "direct", "valence_top_at": "zone-boundary point k = (0.5, 0.5, 0.5)", "conduction_bottom_at": "zone-boundary point k = (0.5, 0.5, 0.5)", "least_direct_gap_eV": 3.04, "band_gap_with_spin_orbit_eV": 3.03}, "ground_state": {"method": "r²SCAN+rVV10", "program": "dft", "energy_above_hull_meV_per_atom": 398, "band_gap_eV": 1.8, "magnetic_order": "none"}, "notes_on_the_results": {"notes": ["The gap with spin–orbit coupling is HSE06's, less the 0.01 eV that the coupling takes from the gap in r²SCAN on this structure.", "The remaining notes are on the crystal's structure and ground state.", "Its volume ends 5% smaller than in the measured structure from which it began. The calculation leaves out thermal and zero-point expansion."]}, "run_times": {"this_property": ["HSE06 single point with band energies (68 atoms, 10 k-points, bands at 3 k-points): 55 s on 32 vCPUs (AMD EPYC).", "r²SCAN single point, 2 runs (68 atoms): 23 s (20 k-points) and 50 s (96 k-points) on 16 vCPUs (AMD EPYC).", "r²SCAN single point with band energies, 2 runs (68 atoms, 20 k-points): 27 s (bands at 10 k-points) and 44 s (bands at 30 k-points) on 16 vCPUs (AMD EPYC).", "r²SCAN+SOC single point with band energies (68 atoms, 20 k-points, with a search for the band edges over many further k-points): 3.4 min on 16 vCPUs (AMD EPYC).", "Together these used 2.0 vCPU-hours.", "Of these, the runs added for a study of the band edges with spin–orbit coupling (methods run: r²SCAN, r²SCAN+SOC) used 93 vCPU-minutes.", "A calculation may also rest on runs that weren't added for it."]}}